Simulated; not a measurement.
{"material": "amorphous As₂₇Sb₅Se₃₅.₄S₃₂.₆", "family": "chalcogenide glasses", "design": {"Ge": 0, "As": 27, "Sb": 5, "Si": 0, "Ga": 0, "chalcogens": {"Se": 52, "S": 48}}, "nominal_atomic_percent": {"As": 27, "Sb": 5, "Se": 35.36, "S": 32.64}, "method": "One small cell of this glass, which a learned potential quenched from the melt. r²SCAN-D3 in the DFT code relaxed the atoms without spin, in a cell whose volume the potential had set, and HSE06 was run on the result. A gap lies between a cell's highest filled and lowest empty levels at Γ. The gap without tail states leaves about four orbitals per hundred atoms out of each band. The formation energy is from the elements' crystals, with no correction. The quench is many orders of magnitude faster than any real melt's, and the glass has no hydrogen or pores, so a deposited film may be denser or lighter. This composition may crystallise or unmix when it is really melted. In tests r²SCAN-D3 lowered the potential's resting cells by 20 to 75 meV/atom, so the potential's structures are approximate. No glass with Sb and without Ge was compared with measurements. In such selenides this potential has given Sb four Se at 2.72 Å, where measured Ge–Ga–Sb–Se glasses have three at 2.58 Å, so this network may be its artefact.", "check_against_measurements": "None of these values has been checked against measurements.", "atoms_in_the_cell": {"As": 22, "S": 26, "Sb": 4, "Se": 28}, "shows_crystalline_order": false, "formation_energy_ev_per_atom": -0.04, "r2scan_gap_ev": 0.138, "r2scan_gap_without_tail_states_ev": 1.929, "hse06_gap_ev": 0.245, "hse06_gap_without_tail_states_ev": 2.484, "relaxation": {"converged": true, "steps": 20, "energy_change_ev": -1.588, "largest_force_left_ev_per_angstrom": 0.037}, "structure_from_the_learned_potential": {"cubic_cell_side_angstrom": 13.213, "positions_angstrom": {"As": [[9.755, 10.501, 10.231], [5.986, 12.449, 2.901], [5.731, 9.994, 0.666], [8.389, 2.548, 12.346], [11.763, 7.482, 4.804], [3.882, 4.1, 5.543], [1.287, 11.585, 9.993], [9.338, 4.513, 6.324], [1.491, 7.751, 1.1], [13.053, 10.868, 13.179], [8.346, 4.13, 2.667], [10.402, 1.54, 7.987], [13.042, 1.253, 1.504], [5.336, 10.845, 9.433], [4.039, 7.204, 3.501], [4.934, 7.591, 10.058], [10.11, 7.809, 12.898], [5.211, 1.282, 8.114], [9.089, 8.116, 7.402], [8.386, 13.05, 5.559], [5.919, 6.888, 6.511], [10.028, 5.168, 10.94]], "S": [[10.334, 5.579, 13.151], [12.257, 10.984, 4.843], [7.915, 4.372, 11.121], [8.573, 2.82, 7.622], [7.078, 2.239, 2.389], [8.625, 5.954, 7.952], [6.967, 5.444, 1.418], [3.93, 7.696, 5.725], [11.316, 5.681, 3.592], [6.81, 8.8, 7.311], [11.875, 3.083, 8.796], [0.814, 0.813, 3.521], [8.582, 11.667, 8.666], [10.858, 11.505, 0.192], [2.405, 11.355, 5.391], [1.615, 2.395, 0.634], [3.752, 9.252, 9.033], [11.812, 3.036, 2.008], [11.486, 1.775, 5.993], [4.262, 11.922, 11.191], [3.142, 1.902, 8.657], [7.733, 1.01, 10.765], [7.884, 9.933, 11.438], [1.813, 7.704, 3.345], [0.574, 5.767, 0.642], [9.401, 8.362, 1.784]], "Sb": [[0.559, 10.188, 6.625], [0.259, 4.698, 2.852], [1.972, 1.441, 6.51], [0.965, 11.552, 3.422]], "Se": [[3.783, 4.761, 3.234], [10.279, 12.492, 11.549], [13.119, 9.826, 11.018], [4.149, 1.747, 5.078], [4.87, 5.823, 8.441], [2.464, 0.759, 12.635], [9.391, 7.946, 5.035], [13.084, 12.176, 8.169], [3.998, 6.918, 0.217], [9.783, 11.488, 6.825], [12.538, 8.994, 1.387], [6.259, 2.511, 0.367], [3.14, 6.546, 11.292], [4.686, 10.373, 2.8], [12.413, 6.366, 6.877], [10.127, 1.097, 4.416], [7.402, 4.399, 4.875], [7.374, 7.477, 2.176], [5.635, 1.556, 10.533], [11.341, 3.084, 10.949], [4.706, 12.173, 7.555], [8.041, 11.512, 3.768], [3.7, 10.258, 12.494], [11.893, 8.108, 8.329], [6.579, 12.249, 0.574], [0.625, 0.386, 11.164], [8.06, 7.724, 11.562], [1.509, 3.996, 6.108]]}}, "structure_relaxed_by_dft": {"cubic_cell_side_angstrom": 13.213, "positions_angstrom": {"As": [[9.859, 10.553, 10.143], [5.752, 12.343, 3.308], [5.851, 10.309, 0.828], [8.337, 2.449, 12.143], [11.619, 7.429, 4.663], [3.7, 4.089, 5.601], [1.556, 11.693, 9.947], [9.177, 4.311, 6.372], [1.405, 7.925, 1.169], [0.068, 11.155, 13.121], [8.255, 4.349, 2.874], [10.49, 1.532, 8.2], [13.121, 1.258, 1.417], [5.304, 10.719, 9.521], [3.807, 7.068, 3.526], [4.85, 7.6, 10.021], [10.09, 7.809, 12.874], [5.106, 1.347, 8.162], [8.789, 7.831, 7.352], [8.397, 12.834, 5.524], [5.602, 6.606, 6.531], [10.084, 5.168, 10.872]], "S": [[10.141, 5.553, 13.099], [12.605, 10.753, 4.827], [8.053, 4.177, 10.732], [8.552, 2.498, 7.605], [7.215, 2.453, 2.176], [8.301, 5.69, 7.958], [6.908, 5.793, 1.57], [3.615, 7.448, 5.758], [11.448, 5.376, 3.791], [6.616, 8.548, 7.159], [11.903, 3.223, 8.736], [0.503, 0.921, 3.571], [8.49, 11.314, 8.516], [11.025, 11.684, 13.13], [2.663, 11.852, 5.342], [1.693, 2.37, 0.526], [3.65, 9.245, 8.949], [11.892, 3.095, 1.653], [11.574, 1.307, 6.182], [4.341, 11.746, 11.38], [2.983, 1.873, 8.63], [7.526, 0.784, 10.829], [8.154, 10.253, 11.628], [1.572, 7.551, 3.427], [0.387, 6.036, 0.559], [9.551, 8.27, 1.818]], "Sb": [[0.892, 10.33, 6.694], [0.337, 4.691, 2.679], [1.824, 1.439, 6.418], [1.191, 11.749, 3.423]], "Se": [[3.916, 4.668, 3.293], [10.607, 12.636, 11.208], [0.375, 9.88, 11.131], [4.027, 1.741, 5.078], [4.58, 5.735, 8.548], [2.667, 0.642, 12.808], [9.184, 7.559, 4.996], [13.15, 12.212, 8.246], [4.419, 6.687, 0.241], [9.817, 11.268, 6.697], [12.626, 9.316, 1.404], [6.334, 2.911, 0.216], [3.269, 6.456, 11.484], [4.744, 10.174, 2.985], [12.3, 6.736, 6.872], [10.075, 1.135, 4.599], [7.214, 3.999, 4.98], [7.409, 7.769, 2.283], [5.403, 1.398, 10.567], [11.678, 3.338, 10.938], [4.893, 12.146, 7.645], [8.119, 11.785, 3.402], [4.024, 9.848, 12.496], [12.134, 8.759, 7.976], [5.689, 12.713, 0.915], [0.82, 0.342, 11.269], [7.971, 8.051, 11.674], [1.344, 4.036, 6.004]]}}, "run_times": ["a learned potential's quench at 0.5 K/ps in LAMMPS, 4 melts to a run, 4 runs (399 to 401 atoms): 5,287 to 5,487 s each on 4 vCPUs (AMD EPYC).", "a learned potential's quench of 6 small cells in LAMMPS (80 atoms): 300 s on 4 vCPUs (AMD EPYC).", "r²SCAN-D3 relaxation, 6 runs (80 to 82 atoms): 97 to 842 s each on 16 vCPUs (AMD EPYC, Intel Xeon).", "r²SCAN-D3 single point, 6 runs (80 to 82 atoms): 7 to 30 s each on 16 vCPUs (AMD EPYC, Intel Xeon).", "HSE06 single point, 6 runs (80 to 82 atoms): 26 to 58 s each on 16 vCPUs (AMD EPYC, Intel Xeon)."]}